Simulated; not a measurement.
{"formula": "Rb2KRuF6", "space_group": "C2/m", "property": "magnetic ground state among collinear orders", "method": {"name": "r²SCAN", "program": "dft", "known_error": "On insulators without a U in our tests, it told rightly whether a magnet has a net moment or is an antiferromagnet in 124 of 135, missed measured ordered moments by 0.4 μB on average, and gave an order to 9 of 22 that really have none. Its competing phases and elements may have used any of our builds. Put on one zero, their energies agreed within 0.13 meV per atom in nine of ten, but about one magnetic run in fifty ended in another state."}, "notes": ["The moments are spins alone, and a site's is that within a sphere whose radius is about 0.4 of its atom's shortest bond. That holds only a third to three quarters of a 4d or 5d ion's spin.", "A label such as F2 counts that element's sites, in the structure's order."], "caution": "Some of these results are doubtful; see the notes after them.", "values": {"magnetic_order": "ferromagnetic", "kind_of_order_is_decided_in_this_method": false, "net_moment_μB_per_formula_unit": 1.0, "magnetisation_T": 0.065, "site_moments_μB": {"Ru": 0.64, "F2": 0.03}, "list_of_orders_from_another_structure_or_filling": [{"order": "spins opposed in 7/12 of the Ru–Ru pairs at 6.32 Å", "energy_meV_per_magnetic_atom": -245}, {"order": "spins opposed in half of the Ru–Ru pairs at 6.32 Å", "energy_meV_per_magnetic_atom": -245}, {"order": "spins opposed in 2/3 of the Ru–Ru pairs at 6.32 Å", "energy_meV_per_magnetic_atom": -216}, {"order": "parallel spins", "energy_meV_per_magnetic_atom": 0}]}, "structure": {"cell": {"a": 10.9, "b": 6.17, "c": 6.421, "beta": 124.5}, "sites": [["Rb", "4i", 0.2452, 0, 0.7443], ["K", "2a", 0, 0, 0], ["Ru", "2d", 0, 0.5, 0.5], ["F", "4i", 0.2779, 0, 0.2156], ["F", "8j", 0.0343, 0.274, 0.319]], "relaxed_in": "r²SCAN", "starting_structure": "a calculated one from the Materials Project"}, "ground_state": {"method": "r²SCAN", "program": "dft", "energy_above_hull_meV_per_atom": 1}, "notes_on_the_results": {"notes": ["By their coarse meshes of k-points, the list's energies can be several meV off.", "The crystal's relaxation began in space group Fm-3m with 10 atoms in the primitive cell, and didn't keep that symmetry.", "The magnetic order is undecided, since the lowest states are too close to rank with confidence. One of them has opposed spins and no net moment, and the values are for another.", "This is the lowest state found from nine collinear starts. The list's distances and energies, per Ru, are from rougher runs with fewer k-points, on the structure to which parallel spins first relaxed. With the two compared states relaxed and with the full k-points, the best other state lies within 0.1 meV per Ru of it. The list leaves out the state without moments, which lies at +219. In the list, the state at 0 is a metal.", "Parallel spins gain 298 meV per Ru on leaving the crystal's symmetry, under which the electrons share a degenerate level's orbitals equally. That comes from filling some of those orbitals rather than others, together with the distortion, and mostly from the filling if the atoms hardly move.", "The list is from before parallel spins gained 298 meV per Ru, so its differences hold much of that gain, and aren't couplings of the spins.", "Without a U, the gap in r²SCAN of a compound with moments on an open d shell can be several times too narrow.", "The ground state leaves out spin–orbit coupling, which is strong on Ru, and can change or remove the moments, and with them the order and any gap."]}}